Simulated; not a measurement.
{"material": "amorphous In₈₃Sn₁₀Si₇ oxide", "family": "amorphous oxide semiconductors", "design": {"base": "In", "second": "Si", "second_percent": 7, "third": "Sn", "third_percent": 10, "fourth": null, "fourth_percent": 0}, "nominal_atomic_percent": {"In": 32.11, "O": 61.32, "Si": 2.71, "Sn": 3.87}, "method": "One cell of this glass, which learned potentials quenched from the melt and DFT then relaxed. One cell's values scatter about the glass's. Springs kept the hot anions from pairing. So fast a quench leaves more disorder than a real glass has, and the composition may really crystallise or unmix. VASP then calculated the cells in r²SCAN+rVV10 at one k-point, without spin. A cell counts as relaxed if no force is over 0.15 eV/Å. A learned potential proposes how the ions follow a strain or a field, and directions in which it slides are pinned. That can leave one cell's modulus a fifth too high. The moduli are Voigt's averages, an upper bound. Neighbours are counted within 1.32 times the cation's usual distance to its three nearest anions, and their means are over the cations. The mean bond length averages each kind of bond's median. The formation energy is from the elements' crystals and molecules, whose runs had their own cutoff and k-meshes, with no correction. The electrons' responses are plain r²SCAN's. ε∞ is from our DFT code, by perturbation theory on a 3×3×3 mesh, with the cells as VASP had relaxed them. The ions' part of κ is VASP's, with Born charges from a finite field at one k-point. The spectrum is VASP's, of independent electrons on a 3×3×3 mesh, with the empty bands raised by HSE06's shift. Tauc's line is fitted where α is 30,000 to 200,000 per cm, and no gap is given where it ends well below the cells' lowest transitions. The index is at 633 nm, from our DFT code's ε∞, with that spectrum's dispersion.", "check_against_measurements": {"summary": "Against measurements on dense films and bulk glasses of oxides and oxynitrides, this method's mean error, and its root-mean-square error in a change, were: density 1% low and 5% (45 cases); Young's modulus 18% low and 21% (29 cases); index 1% high and 3% (34 cases); dielectric constant κ 3% low and 37% (76 cases); Tauc gap 13% low and 23% (31 cases, and 1 with no value). Over amorphous materials of all sorts, they were 1% high and 2% for 50 bond lengths, and 1% high and 13% for 53 coordination numbers. No formation energy or thermal conductivity was compared. Those cases had ε∞ from VASP's finite field at one k-point, so the index and κ with our DFT code's ε∞ haven't been compared with measurements.", "properties": {"density": {"bar": "met", "least_change_taken_as_resolved": "12%"}, "Young's modulus": {"bar": "missed, with an error in a change of 21% (23% among films), against a bar of 11% and 64% for predicting no change", "least_change_taken_as_resolved": "26%"}, "refractive index": {"bar": "missed, with an error in a change of 4.1% among films, against a bar of 3.5% and 19% for predicting no change", "least_change_taken_as_resolved": "7%"}, "dielectric constant κ": {"bar": "missed, with an error in a change of 37% (45% among films), against a bar of 15% and 90% for predicting no change", "least_change_taken_as_resolved": "57%"}, "mean bond length": {"bar": "missed, with an error in a change of 2.7% among films, against a bar of 2% and 22% for predicting no change", "least_change_taken_as_resolved": "4%"}, "mean coordination number": {"bar": "missed, with an error in a change of 13% (15% among films), against a bar of 10% and 69% for predicting no change", "least_change_taken_as_resolved": "17%"}}}, "atoms_in_the_cell": {"In": 32, "O": 62, "Si": 3, "Sn": 4}, "density_g_per_cm3": 6.602, "youngs_modulus_gpa": 107.1, "mean_coordination": 5.513, "mean_bond_length_angstrom": 2.115, "formation_energy_ev_per_atom": -1.9, "static_dielectric_constant": 15.126, "refractive_index": 2.132, "bulk_modulus_gpa": 105.364, "shear_modulus_gpa": 40.245, "electronic_dielectric_constant": 4.289, "hse06_gap_between_levels_at_gamma_ev": 2.23, "failures": [], "structure_from_the_learned_potential": {"cubic_cell_side_angstrom": 10.967, "positions_angstrom": {"In": [[7.378, 2.528, 3.454], [10.688, 7.918, 4.434], [10.594, 5.837, 6.877], [6.148, 9.765, 9.891], [8.246, 5.852, 4.153], [6.08, 1.596, 6.796], [4.481, 0.612, 4.174], [6.657, 1.996, 10.421], [3.992, 1.336, 1.179], [3.682, 0.631, 8.791], [3.798, 3.808, 4.165], [9.048, 10.316, 0.776], [0.9, 9.429, 8.502], [2.387, 6.685, 2.708], [1.922, 1.862, 6.021], [10.703, 7.078, 1.163], [5.446, 4.75, 1.392], [9.471, 0.501, 8.723], [3.89, 3.842, 8.202], [8.692, 8.337, 7.439], [7.717, 7.117, 1.081], [5.332, 6.784, 9.037], [1.782, 3.878, 1.008], [5.615, 9.045, 6.661], [5.214, 7.159, 3.737], [0.067, 4.204, 3.737], [1.837, 6.205, 9.427], [3.114, 8.933, 0.474], [8.318, 5.28, 9.371], [0.89, 10.408, 2.995], [2.579, 6.746, 6.209], [0.981, 0.624, 0.044]], "O": [[2.443, 10.632, 1.521], [9.69, 4.487, 5.336], [2.01, 0.161, 4.635], [4.987, 0.437, 10.512], [6.522, 6.104, 5.31], [10.616, 0.315, 1.646], [7.831, 0.14, 10.137], [1.335, 7.496, 7.883], [7.576, 9.618, 6.107], [2.441, 2.318, 8.153], [1.767, 8.586, 5.379], [1.539, 4.857, 7.602], [1.592, 7.444, 0.11], [0.028, 2.095, 6.93], [9.28, 7.134, 2.916], [6.578, 6.163, 2.512], [5.735, 3.77, 3.384], [1.771, 3.471, 4.709], [10.683, 1.908, 9.777], [10.23, 9.965, 4.399], [2.267, 10.618, 7.139], [0.888, 8.289, 2.676], [9.532, 6.755, 8.52], [6.556, 5.973, 10.664], [10.092, 9.883, 7.454], [8.756, 4.156, 2.965], [8.145, 1.47, 7.445], [3.948, 7.865, 2.134], [5.383, 10.753, 7.839], [0.856, 4.531, 10.207], [0.776, 5.508, 2.209], [5.291, 10.912, 2.354], [6.819, 8.34, 8.444], [9.226, 8.302, 0.372], [3.774, 5.424, 9.477], [2.411, 2.148, 0.047], [10.598, 10.226, 10.06], [0.804, 6.171, 5.089], [2.334, 10.322, 9.793], [6.621, 5.383, 7.927], [7.94, 10.5, 2.724], [7.104, 3.561, 6.058], [9.048, 1.724, 4.665], [4.631, 4.536, 6.364], [0.011, 3.046, 1.84], [3.557, 6.107, 4.409], [6.669, 9.072, 0.999], [3.395, 4.828, 1.974], [8.217, 3.37, 10.198], [9.244, 7.156, 5.768], [4.09, 1.896, 5.82], [4.394, 7.413, 7.099], [9.273, 5.527, 0.436], [6.557, 0.922, 4.779], [7.883, 2.051, 1.464], [4.526, 8.45, 10.022], [5.327, 2.391, 8.593], [9.713, 4.125, 7.977], [3.483, 2.012, 3.038], [5.188, 2.986, 0.475], [6.302, 8.858, 3.744], [4.12, 9.799, 5.302]], "Si": [[6.46, 9.802, 2.445], [2.526, 9.948, 5.678], [6.222, 4.926, 6.412]], "Sn": [[8.425, 10.748, 4.71], [9.207, 3.538, 1.024], [0.571, 3.272, 8.619], [9.13, 2.866, 6.394]]}}, "structure_relaxed_by_dft": {"cubic_cell_side_angstrom": 10.953, "positions_angstrom": {"In": [[7.361, 2.502, 3.424], [10.664, 7.903, 4.42], [10.574, 5.838, 6.862], [6.14, 9.749, 9.877], [8.219, 5.833, 4.13], [6.072, 1.593, 6.787], [4.463, 0.608, 4.174], [6.643, 1.99, 10.389], [3.992, 1.337, 1.179], [3.671, 0.624, 8.783], [3.802, 3.806, 4.169], [9.022, 10.332, 0.779], [0.899, 9.408, 8.505], [2.38, 6.682, 2.721], [1.908, 1.847, 6.019], [10.689, 7.076, 1.159], [5.448, 4.756, 1.385], [9.461, 0.504, 8.709], [3.874, 3.832, 8.189], [8.685, 8.33, 7.437], [7.705, 7.116, 1.075], [5.324, 6.775, 9.023], [1.794, 3.877, 1.003], [5.615, 9.032, 6.647], [5.207, 7.155, 3.745], [0.076, 4.208, 3.735], [1.836, 6.208, 9.419], [3.114, 8.935, 0.481], [8.311, 5.277, 9.363], [0.89, 10.392, 2.992], [2.58, 6.712, 6.205], [0.982, 0.637, 0.057]], "O": [[2.445, 10.633, 1.534], [9.67, 4.48, 5.321], [2.013, 0.156, 4.631], [4.976, 0.428, 10.501], [6.508, 6.108, 5.307], [10.599, 0.329, 1.656], [7.816, 0.14, 10.104], [1.329, 7.48, 7.862], [7.572, 9.605, 6.107], [2.424, 2.307, 8.144], [1.767, 8.553, 5.361], [1.549, 4.846, 7.579], [1.586, 7.456, 0.098], [0.011, 2.076, 6.926], [9.274, 7.119, 2.908], [6.57, 6.17, 2.512], [5.741, 3.777, 3.379], [1.764, 3.454, 4.706], [10.657, 1.922, 9.782], [10.223, 9.954, 4.398], [2.265, 10.592, 7.132], [0.89, 8.282, 2.665], [9.528, 6.752, 8.517], [6.541, 5.965, 10.654], [10.088, 9.874, 7.441], [8.732, 4.134, 2.939], [8.131, 1.465, 7.429], [3.938, 7.882, 2.156], [5.369, 10.737, 7.825], [0.864, 4.529, 10.189], [0.778, 5.499, 2.192], [5.287, 10.905, 2.356], [6.811, 8.322, 8.435], [9.213, 8.312, 0.375], [3.769, 5.417, 9.465], [2.424, 2.154, 0.025], [10.585, 10.226, 10.053], [0.802, 6.15, 5.061], [2.328, 10.31, 9.79], [6.614, 5.375, 7.921], [7.936, 10.483, 2.731], [7.093, 3.559, 6.051], [9.04, 1.724, 4.661], [4.617, 4.528, 6.354], [0.029, 3.032, 1.837], [3.556, 6.087, 4.407], [6.661, 9.067, 1.002], [3.401, 4.844, 1.963], [8.196, 3.365, 10.178], [9.219, 7.148, 5.76], [4.077, 1.899, 5.821], [4.386, 7.405, 7.091], [9.265, 5.515, 0.431], [6.543, 0.914, 4.774], [7.898, 2.001, 1.444], [4.522, 8.429, 10.022], [5.321, 2.395, 8.581], [9.701, 4.12, 7.966], [3.479, 2.023, 3.035], [5.199, 2.98, 0.488], [6.299, 8.85, 3.76], [4.117, 9.77, 5.291]], "Si": [[6.453, 9.79, 2.453], [2.521, 9.918, 5.67], [6.209, 4.924, 6.404]], "Sn": [[8.423, 10.736, 4.715], [9.208, 3.516, 1.01], [0.567, 3.269, 8.607], [9.112, 2.867, 6.382]]}}, "run_times": ["r²SCAN response to a field in our DFT code, 4 runs (98 to 101 atoms): 26 to 30 s each on one H100."]}